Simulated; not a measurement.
{"formula": "SrLaMgZn", "space_group": "F-43m", "property": "Bader charges", "method": {"name": "r²SCAN, with Bader's analysis of the density", "program": "our DFT code", "known_error": "In our tests on over 100 crystals, our DFT code's and VASP's mean charges of an element differed by 0.01 e in the median, and by about 0.3 e at most, in perchlorates, where our DFT code's match a calculation with all the electrons."}, "notes": ["A Bader charge is not an oxidation state: in a salt it's usually smaller, and in an alloy it also counts how the atoms share the space.", "Our own script averages the atoms' charges, and gives any maximum of the density on a bond between two like atoms of a non-metal or metalloid to those atoms.", "Electrons between the atoms, as in an electride, count as an atom's unless the density has a maximum there."], "structure": {"cell": {"a": 7.879}, "sites": [["Sr", "4a", 0, 0, 0], ["La", "4b", 0.5, 0.5, 0.5], ["Mg", "4c", 0.25, 0.25, 0.25], ["Zn", "4d", 0.75, 0.75, 0.75]], "relaxed_in": "r²SCAN", "starting_structure": "a calculated one from the Alexandria database"}, "values": {"mean_charges_e": {"Sr": 1.19, "La": 0.84, "Mg": -0.62, "Zn": -1.41}, "mean_basin_volumes_Å3": {"Sr": 22.0, "La": 32.3, "Mg": 31.7, "Zn": 36.4}}, "ground_state": {"method": "r²SCAN", "program": "our DFT code", "energy_above_hull_meV_per_atom": 107, "magnetic_order": "none"}, "run_times": {"this_property": ["Our DFT code, r²SCAN single point with Bader charges (4 atoms, 12×12×12 k-mesh): 19 s on 4 vCPUs (Intel Xeon)."]}}